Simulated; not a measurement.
{"formula": "BaYb2CoO5", "space_group": "Pnma", "property": "magnetic ground state among collinear orders", "method": {"name": "r²SCAN+U (U = 2.3 eV on Co)", "program": "dft", "known_error": "On oxides and halides with a U in our tests, it told rightly whether a magnet has a net moment or is an antiferromagnet in 158 of 184, missed measured ordered moments by 0.3 μB on average, and gave an order to 10 of 11 that really have none."}, "notes": ["The moments are spins alone, and a site's is that within a sphere whose radius is about 0.4 of its atom's shortest bond.", "A label such as Yb1 counts that element's sites, in the structure's order.", "The values with spin–orbit coupling rest on a further run, with no atom moved and the spins started along c. All the others leave it out.", "r²SCAN binds trivalent Yb too weakly, by about 0.6 eV for each Yb atom beyond its usual error, and divalent YbCl₂ by 0.4, in our tests against measurement. It also puts Yb's filled 4f levels too high, which narrows the gap of a compound of divalent Yb or closes it.", "Beside the open 4f shell of trivalent Ce, Eu or Yb, the gap in r²SCAN+U usually opens at the 4f levels, and was 4 to 8 times too narrow in our tests on five oxides."], "caution": "Some of these results are doubtful; see the notes after them.", "structure": {"cell": {"a": 12.169, "b": 5.638, "c": 7.015}, "sites": [["Ba", "4c", 0.0996, 0.25, 0.0711], ["Yb", "4c", 0.2104, 0.25, 0.6186], ["Yb", "4c", 0.4266, 0.25, 0.8963], ["Co", "4c", 0.3456, 0.25, 0.2982], ["O", "4c", 0.3971, 0.25, 0.5758], ["O", "8d", 0.0662, 0.5015, 0.666], ["O", "8d", 0.2257, 0.5009, 0.3627]], "relaxed_in": "r²SCAN+U (U = 2.3 eV on Co)", "starting_structure": "a measured one from the Crystallography Open Database"}, "values": {"magnetic_order": "ferrimagnetic", "kind_of_order_is_decided_in_this_method": false, "net_moment_μB_per_formula_unit": 3.0, "magnetisation_T": 0.29, "site_moments_μB": {"Yb1": 0.92, "Yb2": -0.86, "Co": 2.46, "O1": 0.05, "O2": 0.04, "O3": 0.05}, "with_spin_orbit": {"sizes_of_spin_moments_μB": {"Yb": 0.82, "Co": 2.46}, "net_spin_moment_μB_per_formula_unit": 3.0}, "without_it_on_the_same_k_points": {"sizes_of_spin_moments_μB": {"Yb": 0.89, "Co": 2.46}, "net_spin_moment_μB_per_formula_unit": 3.0}, "list_of_orders": [{"order": "the ground state's order (spins opposed in none of the Co–Co pairs at 5.07 Å, none at 5.46 Å, all of the Yb1–Yb2 pairs at 3.28 Å and none of the Co–Yb1 pairs at 2.78 Å)", "energy_meV_per_magnetic_atom": -13.5}, {"order": "Co opposed to Yb (spins opposed in none of the Co–Co pairs at 5.07 Å, none at 5.46 Å, none of the Yb1–Yb2 pairs at 3.28 Å and all of the Co–Yb1 pairs at 2.78 Å)", "energy_meV_per_magnetic_atom": -12.3}, {"order": "spins opposed in none of the Co–Co pairs at 5.07 Å, all at 5.46 Å, none of the Yb1–Yb2 pairs at 3.28 Å and none of the Co–Yb1 pairs at 2.78 Å", "energy_meV_per_magnetic_atom": -11.5}, {"order": "spins opposed in all of the Co–Co pairs at 5.07 Å, none at 5.46 Å, none of the Yb1–Yb2 pairs at 3.28 Å and all of the Co–Yb1 pairs at 2.78 Å", "energy_meV_per_magnetic_atom": -7.3}, {"order": "parallel spins", "energy_meV_per_magnetic_atom": 0}]}, "ground_state": {"method": "r²SCAN+U", "program": "dft", "energy_above_hull_meV_per_atom": 0}, "notes_on_the_results": {"notes": ["By their coarse meshes of k-points, the list's energies can be several meV off.", "Learned potentials relaxed some other structures of this formula and put them higher, and DFT didn't calculate them, so one may still be lower.", "The magnetic order is undecided, since the lowest states are too close to rank with confidence. One of them has opposed spins and no net moment, and the values are for another. Yb spins are opposed in all of the Yb1–Yb2 pairs at 3.27 Å and in all at 3.45 Å.", "This is the lowest state found from 39 collinear starts. The list's distances and energies, per Yb or Co atom, are from rougher runs with fewer k-points, on the structure to which parallel spins first relaxed. With the two compared states relaxed and with the full k-points, this state lies 165 meV per Yb or Co atom below parallel spins. The list leaves out further states, from −9.7 up.", "The electrons with a U may settle in several states, and this is the lowest that a search found in this cell. A run that starts from free atoms' orbitals, with high parallel spins, ends instead in a metal. That lies 16 meV per atom above the lowest state that a search of the orbitals finds, with both on a starting guess that a learned potential had relaxed and DFT hadn't.", "The ground state's band edges weren't searched for again with spin–orbit coupling, so its gap with that may be too wide."]}}